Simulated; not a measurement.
{"formula": "Sr2PtZn3Ge4", "space_group": "P-4m2", "property": "optical response and colour of a metal", "method": {"name": "r²SCAN", "program": "dft", "known_error": "In our tests on 21 metals, its reflectance near 633 nm missed the measured one by 4 percentage points in the median, but by 19 to 28 in copper, TiN and AuAl₂, and in an earlier test by 38 in VN."}, "notes": ["The spectrum is that of independent particles, without local fields or spin–orbit coupling. The free electrons' damping isn't calculated, but taken as 0.1 eV. The transitions between bands are smeared by 0.1 eV, and their lifetimes, which would smooth peaks and dips, are left out.", "A reflectance is a flat surface's at normal incidence, and the colour is that of its mirror reflection in daylight. They and ε are means over polarisations. The film is free-standing and has that mean ε, and the sunlight is AM1.5G. The sphere is far smaller than the wavelength, and a value for a range is a mean over photon energy. The dip is the lowest clear local minimum from 390 to 750 nm, and its place is only rough.", "The lowest plasmon is taken as the first energy at which ε₁ rises through zero with an ε₂ under 2, or under 5 if that zero is sharp. The strongest peak of energy loss can lie far higher. Over 8 eV ε₁ often grazes zero, so the plasmon can be many eV wide, and another zero could have counted. Its energy hasn't been tested against measurement."], "structure": {"cell": {"a": 4.391, "c": 10.409}, "sites": [["Sr", "2g", 0, 0.5, 0.2477], ["Pt", "1a", 0, 0, 0], ["Zn", "1b", 0.5, 0.5, 0], ["Zn", "2g", 0, 0.5, 0.6322], ["Ge", "1c", 0.5, 0.5, 0.5], ["Ge", "1d", 0, 0, 0.5], ["Ge", "2g", 0, 0.5, 0.8736]], "relaxed_in": "r²SCAN", "starting_structure": "a calculated one from the Alexandria database"}, "values": {"unscreened_plasma_energy_of_free_electrons_eV": 4.93, "least_unscreened_plasma_energy_over_polarisations_eV": 3.21, "polarisation_of_plasmon_and_onset": "across c", "lowest_plasmon_eV": 13.8, "interband_onset_eV": null, "reflectance_percent": {"450 nm": 52, "550 nm": 43, "633 nm": 49, "650 nm": 51}, "permittivity_at_633_nm": {"ε1": -1.2, "ε2": 8.7}, "dip_in_reflectance": {"wavelength_nm": 540, "reflectance_percent": 43}, "interband_ε2": {"0.5 eV": 72, "0.75 eV": 51, "1 eV": 42, "1.25 eV": 20, "1.5 eV": 10, "2 eV": 8.6, "3 eV": 14, "5 eV": 7.6}, "plasmonic_quality_−ε1/ε2_at_633_nm": 0.14, "colour_CIELAB": {"L*": 73, "a*": 5, "b*": -7, "C*": 8}, "sunlight_absorbed_by_an_opaque_piece_percent": 37, "daylight_through_a_10_nm_film_percent": 36, "width_of_hyperbolic_range_eV": 0.0, "absorption_of_a_small_sphere_in_water_um2_per_um3": {"400 to 700 nm": 18, "700 to 1350 nm": 6.5}, "mean_interband_ε2_from_800_to_2500_nm": 37}, "ground_state": {"method": "r²SCAN", "program": "dft", "energy_above_hull_meV_per_atom": 54, "magnetic_order": "none"}, "notes_on_the_results": {"notes": ["The free electrons' plasma energy is 4.93 eV (5.6 across c and 3.2 along c). The plasmon is given for light polarised across c, where the crystal conducts best. That polarisation's ε₁ first rises through zero at 2.24 eV, but with an ε₂ of 11 that is too damped to count as a plasmon. The lowest zero that is sharp, or has little loss, is the plasmon at 13.80 eV. By axis, the lowest plasmons are: none under 8 eV (a zero at 2.24 eV is too damped) across c and 1.63 eV along c.", "Up to 8 eV, the mean ε₂ of the transitions between bands has a local peak of 16 at 2.6 eV. For light polarised across c, the ε₂ of the transitions between bands is already over 1 at 0.3 eV, the lowest energy that is looked at, so no onset is given. A clear window, in which it stays under 1 just above the plasmon, is looked for only where the plasmon lies under 5 eV.", "At 633 nm, by axis, ε is −5.7 + 9.2i across c and 7.8 + 7.8i along c. Depending on the polarisation, it reflects 58% across c and 32% along c, a contrast of 25 points by the unrounded values.", "Between 0.5 and 5 eV, a small sphere of it in water absorbs with its most prominent peak at 1.55 eV, where its cross-section for each volume is 15 μm² per μm³ and ε is −3.0 + 4.6i for the polarisation that absorbs most. By 5 eV that cross-section has risen further, to 72. The sphere's plasmon needs ε₁ near −3.5 and a small ε₂.", "From 3.88 eV to 4.81 eV, ε₁ is negative for one polarisation and positive for another, and that is the widest of several such stretches. But to count as hyperbolic it has to be larger in size than ε₂ in both, and no such range is 0.05 eV wide. Within that stretch it comes nearest at 4.44 eV, where ε is −4.6 + 8.4i across c and 1.9 + 9.5i along c."]}, "run_times": {"this_property": ["r²SCAN single point with independent-particle optics (10 atoms, 294 k-points, 147-point k-mesh for the optics, 139 bands, k·p interpolation between the k-points): 2.3 min on 4 vCPUs (AMD EPYC)."]}}